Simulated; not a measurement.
{"formula": "YSnSi", "space_group": "Cmcm", "property": "orbital make-up of the electronic states", "method": {"name": "r²SCAN, with Löwdin's projections of the states", "program": "our DFT code", "known_error": "In our tests on 61 crystals, our DFT code and VASP agreed within 0.05 eV on a centre and 1 point on a share nine times in ten, but another choice of orbitals often changes a share by 10 to 60% of itself, and typically moves a centre by 0.1 eV, or by 0.3 for an early metal's d and 0.7 for a metal's p."}, "notes": ["Our DFT code projects the states on free atoms' orbitals, made orthogonal by Löwdin's method, and our own script averages over energy, so counts and shares are approximate.", "A shell's centre is the mean energy of the middle 80% of its filled states, over all its element's atoms, and its marks are the means around their 10% and 90% points. Its count includes its share of the bonds, so a formally empty shell has one too.", "Energies are from the Fermi level, and states are counted down to −17 eV. A shell may have gaps between its marks, so its centre is a mean and needn't be a level. Weight in a distant band can pull a mark far out, and the centre too.", "Densities of states are of both spins, and are converged to about 5%, except beside narrow peaks and in dips. Those at the Fermi level are averaged over about 0.1 eV, so beside a steep edge they take in its tail.", "The rest of the states lies in shells that aren't named, such as most elements' outer s, or in no orbital, as between the atoms. Most metals' empty p shells aren't projected on, so their neighbours' counts and shares take in part of that weight.", "The d shell of Y is wide enough to take in part of the neighbours' states, so its weight in the filled states and at the Fermi level can be too high.", "These states are calculated without spin–orbit coupling, which would split Sn 5p."], "values": {"filled_shells": {"Y 4d": {"electrons_per_atom": 2.2, "centre_eV": -2.2, "lower_mark_eV": -7.2, "upper_mark_eV": -0.4}, "Sn 5s": {"electrons_per_atom": 1.4, "centre_eV": -7.25, "lower_mark_eV": -10.1, "upper_mark_eV": -2.9}, "Sn 5p": {"electrons_per_atom": 2.7, "centre_eV": -2.77, "lower_mark_eV": -7.7, "upper_mark_eV": -0.6}, "Si 3p": {"electrons_per_atom": 2.9, "centre_eV": -2.9, "lower_mark_eV": -6.8, "upper_mark_eV": -0.9}}, "states_at_the_fermi_level_per_eV_per_atom": 0.4, "mean_states_per_eV_per_atom_in_ranges_from_the_fermi_level": {"−1.5 to 0 eV": 0.57, "−0.3 to 0 eV": 0.44, "0 to 0.3 eV": 0.34, "0 to 1.5 eV": 0.32}, "shares_at_the_fermi_level_percent": {"Y 4d": 44, "Sn 5p": 30, "Si 3p": 18, "Sn 5s": 3, "the rest": 5}, "states_at_the_fermi_level_per_eV_per_atom_of_its_element": {"Y 4d": 0.52, "Sn 5s": 0.034, "Sn 5p": 0.36, "Si 3p": 0.22}}, "structure": {"cell": {"a": 4.233, "b": 16.718, "c": 3.949}, "sites": [["Y", "4c", 0, 0.095, 0.25], ["Sn", "4c", 0, 0.7415, 0.25], ["Si", "4c", 0, 0.4568, 0.25]], "relaxed_in": "r²SCAN", "starting_structure": "a calculated one from the Alexandria database"}, "ground_state": {"method": "r²SCAN", "program": "our DFT code", "energy_above_hull_meV_per_atom": 41, "magnetic_order": "none"}, "notes_on_the_results": {"notes": ["Within 1.5 eV of the Fermi level the density of states, per eV and atom and averaged over about 0.1 eV, is highest (0.73) at −0.95 eV. Within 1.5 eV of the Fermi level it is lowest (0.26) at +1.15 eV."]}, "run_times": {"this_property": ["Our DFT code, r²SCAN single point with density of states (6 atoms, 9×9×9 k-mesh, 4,352-point k-mesh for the density of states): 21 s on 16 vCPUs (AMD EPYC)."]}}